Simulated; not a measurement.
{"formula": "Ca2RhGe", "space_group": "Amm2", "property": "plasma frequency and Fermi velocity", "method": {"name": "r²SCAN", "program": "The DFT code and BoltzTraP2 26.3.1", "known_error": "In our tests on 28 metals, its plasma frequencies missed the measured ones by 13% in the median and were mostly too high, most of all in the magnets Fe and FeSn, at 1.7 and 2.6 times the measured."}, "notes": ["BoltzTraP2 interpolated the bands from 347 irreducible k-points. The sums over the Fermi surface are at 300 K, without spin–orbit coupling. The plasma frequency is Drude's, unscreened. All electrons are taken to have one mean free path λ, which isn't calculated. Correlations that make electrons heavier are left out."], "values": {"plasma_frequency_eV": 3.44, "rms_fermi_velocity_1e5_m_per_s": 4.62, "resistivity_times_mean_free_path_1e-16_ohm_m2": 21.0, "lowest_plasma_frequency_eV": 1.65, "highest_plasma_frequency_eV": 5.13, "resistivity_times_mean_free_path_along_best_axis_1e-16_ohm_m2": 10.5, "resistivity_times_mean_free_path_along_worst_axis_1e-16_ohm_m2": 85.7}, "structure": {"cell": {"a": 4.203, "b": 4.482, "c": 10.354}, "sites": [["Ca", "2a", 0, 0, 0], ["Ca", "2b", 0.5, 0, 0.2864], ["Rh", "2a", 0, 0, 0.7], ["Ge", "2b", 0.5, 0, 0.5884]], "relaxed_in": "r²SCAN", "starting_structure": "a calculated one from the Alexandria database"}, "ground_state": {"method": "r²SCAN", "program": "dft", "energy_above_hull_meV_per_atom": 90, "magnetic_order": "none"}, "notes_on_the_results": {"notes": ["The plasma frequency is 5.13 eV along a, 2.55 along b and 1.65 along c, with a root mean square of 3.44. On their own k-mesh, these sums have 0.52 states per eV and atom at the Fermi level.", "The resistivity times λ is 10.5 × 10⁻¹⁶ Ω m² along a, 27.9 along b and 85.7 along c, with a harmonic mean of 21.0."]}, "run_times": {"this_property": ["r²SCAN single point with band energies, 3 runs (4 atoms, 480 k-points): from 14 s (bands at 347 k-points) to 45 s (bands at 320 k-points) on 4 vCPUs (AMD EPYC), summing to 75 s.", "BoltzTraP2, band interpolation and Boltzmann transport, 2 runs (4 atoms, 3 bands): 4 s (150 irreducible k-points) and 6 s (347 irreducible k-points) on 4 vCPUs (AMD EPYC).", "Together these used 5.7 vCPU-minutes."]}}